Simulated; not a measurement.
{"formula": "Ag5Au5In", "space_group": "P-1", "property": "electric field gradients and quadrupole couplings", "method": {"name": "r²SCAN", "program": "dft", "known_error": "These runs use's own PAW data, which differ from the ground state's."}, "notes": ["The gradients are for atoms at rest. Vzz is the tensor's principal value of largest size. A coupling is the size of eQVzz/h, for the isotope's tabulated quadrupole moment Q (Stone, IAEA, INDC(NDS)-0833, 2021). A site's number counts its element's sites in the structure's order.", "Spin–orbit coupling is left out, which can move the gradients at and beside Au and In. In our tests it moved some heavy elements' by next to nothing, and Bi's in Bi₂Se₃ by over half."], "caution": "Some of these results are doubtful; see the notes after them.", "values": {"sites": {"Ag1": {"Vzz_1e21_V_per_m2": -5.46, "asymmetry": 0.67}, "Ag2": {"Vzz_1e21_V_per_m2": 3.83, "asymmetry": 0.28}, "Ag3": {"Vzz_1e21_V_per_m2": -4.54, "asymmetry": 0.42}, "Au1": {"Vzz_1e21_V_per_m2": -18.3, "asymmetry": 0.55, "Vzz_axis": "towards a neighbouring Au", "isotope": "197Au", "quadrupole_coupling_size_MHz": 243, "highest_NQR_line_MHz": 127}, "Au2": {"Vzz_1e21_V_per_m2": -14.0, "asymmetry": 0.33, "Vzz_axis": "at 53° to its shortest bond (to In)", "isotope": "197Au", "quadrupole_coupling_size_MHz": 185, "highest_NQR_line_MHz": 94.1}, "Au3": {"Vzz_1e21_V_per_m2": -14.1, "asymmetry": 0.14, "Vzz_axis": "at 32° to its shortest bond (to Au)", "isotope": "197Au", "quadrupole_coupling_size_MHz": 187, "highest_NQR_line_MHz": 93.8}, "In": {"Vzz_1e21_V_per_m2": 17.0, "asymmetry": 0.64, "isotope": "115In", "quadrupole_coupling_size_MHz": 318, "highest_NQR_line_MHz": 51.2}}}, "structure": {"cell": {"a": 5.356, "b": 5.502, "c": 7.103, "alpha": 99.77, "beta": 97.85, "gamma": 95.8}, "sites": [["Ag", "1a", 0, 0, 0], ["Ag", "2i", 0.0363, 0.7165, 0.6361], ["Ag", "2i", 0.4892, 0.7474, 0.8937], ["Au", "1h", 0.5, 0.5, 0.5], ["Au", "2i", 0.2409, 0.2388, 0.7287], ["Au", "2i", 0.299, 0.9093, 0.3424], ["In", "1c", 0, 0.5, 0]], "relaxed_in": "r²SCAN", "starting_structure": "a calculated one from the Alexandria database"}, "ground_state": {"method": "r²SCAN", "program": "dft", "energy_above_hull_meV_per_atom": 82, "magnetic_order": "none"}, "notes_on_the_results": {"notes": ["By Löwdin's projections in the DFT code, Au1's d orbitals hold 9.80 electrons, and dxy + dx²−y² − (dxz + dyz)/2 − dz² is +0.04, with z along the axis of Vzz; Au2's d orbitals hold 9.76 electrons, and dxy + dx²−y² − (dxz + dyz)/2 − dz² is +0.02, with z along the axis of Vzz; Au3's d orbitals hold 9.79 electrons, and dxy + dx²−y² − (dxz + dyz)/2 − dz² is +0.02, with z along the axis of Vzz. These counts move charge from anions to cations, so they compare only between sites with like neighbours, and to about 0.03 electron. A positive imbalance makes Vzz more positive, but uneven p orbitals, which aren't counted, often outweigh it.", "The gradient at Au1, Au2 and Au3 is less sure than the known error says. Those of linear gold(I) were 11 to 38% too small, and those of square-planar gold(III) up to 1.9 mm/s off, most of all where the measured one is near zero.", "At Ag1, Ag2, Ag3 and In, a coarser mesh of k-points may change the gradient by up to a quarter, or by 0.04 × 10²¹ V/m² where it is small."]}, "run_times": {"this_property": ["r²SCAN single point with electric field gradients (11 atoms, 1,008 k-points): 60 s on 16 vCPUs (Intel Xeon).", "r²SCAN single point with electric field gradients on a coarser k-mesh as a check (11 atoms, 486 k-points): 47 s on 16 vCPUs (Intel Xeon).", "r²SCAN single point (11 atoms, 480 k-points): 70 s on 16 vCPUs (Intel Xeon).", "Together these used 47 vCPU-minutes."]}}